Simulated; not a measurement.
{"formula": "CdIn2S4", "space_group": "Fd-3m", "property": "relaxed structure and ground state", "method": {"name": "BLYP", "program": "dft", "in_general": "The crystal is relaxed with density functional theory in a plane-wave PAW code, using BLYP, a GGA functional, with spin. DFT starts from a learned potential's guess (PET-MAD or PET-OMat) where that lies near the starting structure, and from the starting structure too where the guess goes far. A few collinear magnetic orders are tried wherever a moment survives, and the relaxation keeps the starting symmetry unless such an order lowers it. All this is at 0 K, for perfectly ordered crystals, without zero-point energy, spin–orbit coupling, a Hubbard U or long-range dispersion forces.", "caveats": ["It is calculated as a normal spinel, with all the Cd on the tetrahedral sites. Real samples can be partly inverted."]}, "values": {"volume_Å3_per_atom": 25.29, "density_g_per_cm3": 4.41, "formation_energy_eV_per_atom": -0.601, "band_gap_eV": 0.61, "least_direct_gap_eV": 0.7, "magnetic_order": "none"}, "structure": {"origin_choice": 2, "cell": {"a": 11.23}, "sites": [["Cd", "8a", 0.125, 0.125, 0.125], ["In", "16d", 0.5, 0.5, 0.5], ["S", "32e", 0.2599, 0.2599, 0.2599]], "relaxed_in": "BLYP", "starting_structure": "a measured one from the Crystallography Open Database", "before_relaxation": {"space_group": "Fd-3m", "origin_choice": 2, "cell": {"a": 10.797}, "sites": [["Cd", "8a", 0.125, 0.125, 0.125], ["In", "16d", 0.5, 0.5, 0.5], ["S", "32e", 0.261, 0.261, 0.261]]}}, "measured": ["Measured at an unlisted temperature: a = 10.797 Å (Hahn and Klingler, Zeitschrift für anorganische und allgemeine Chemie, 1950; COD 9012323). The relaxed volume is 12.5% larger. In the measured cell, the relaxed fractional coordinates put every atom within 0.03 Å of its measured place."], "notes_on_the_results": {"notes": ["Relaxed CdIn₂S₄: space group Fd-3m, 14 atoms in the primitive cell, 25.29 Å³ per atom, 4.41 g/cm³", "Neighbours: Cd has 4 S at 2.62 Å [CdS₄ tetrahedron]. In has 6 S at 2.70 Å [InS₆ octahedron, angles 85 to 95°]. S has 1 Cd at 2.62 Å and 3 In at 2.70 Å. The shortest In–In distance is 3.97 Å.", "Formation energy: −0.601 eV per atom, from hcp Cd (space group P6_3/mmc), tetragonal In (space group I4/mmm) and orthorhombic S₈ (space group Fddd).", "Magnetism: no moments survive from a start with parallel spins.", "Band gap (BLYP): 0.61 eV, indirect, from a point near k = (0.58, 0.58, 0) to Γ. The least direct gap is 0.70 eV, at Γ. Here k is in the reciprocal axes of the conventional cell."]}, "run_times": {"this_calculation": ["BLYP single point, 3 runs (14 atoms): from 3 s (128 k-points) to 5 s (5×5×5 k-mesh) on 4 vCPUs, summing to 12 s.", "BLYP relaxation, 2 runs (14 atoms): 9 s (3×3×3 k-mesh, 5 steps) and 13 s (4×4×4 k-mesh, 3 steps) on 4 vCPUs.", "BLYP single point with band energies, 2 runs (14 atoms, 4×4×4 k-mesh): 4 s (bands at 9 k-points) and 14 s (bands at 33 k-points) on 4 vCPUs (AMD EPYC).", "Together these used 3.5 vCPU-minutes."]}}